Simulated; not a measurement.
{"formula": "Ce3PdPt2Sn3", "space_group": "P-62m", "property": "electric field gradients and quadrupole couplings", "method": {"name": "r²SCAN", "program": "our DFT code", "known_error": "These runs use our DFT code's usual PAW data, as the ground state did."}, "notes": ["The gradients are for atoms at rest. Vzz is the tensor's principal value of largest size. A coupling is the size of eQVzz/h, for the isotope's tabulated quadrupole moment Q (Stone, IAEA, INDC(NDS)-0833, 2021).", "Spin–orbit coupling is left out, which can move the gradients at and beside Ce, Pt and Sn. In our tests it moved some heavy elements' by next to nothing, and Bi's in Bi₂Se₃ by over half.", "We haven't compared a gradient at Pt with measurement, so the known error doesn't cover it.", "The gradients are those of the magnetic state, whose order, uneven filling of the orbitals or slight distortion can give a site a gradient or an asymmetry that the structure's symmetry forbids. Where it makes a site's atoms differ, the largest is given. An NQR line leaves out the hyperfine field of that order, which would split it.", "The remaining notes are on the crystal's structure and ground state.", "r²SCAN leaves the 4f electron of trivalent Ce at the Fermi level, which can make an insulator a metal. A partly filled 4f shell has several states in r²SCAN, and a calculation can end in one that is up to 0.1 eV per atom above the lowest.", "r²SCAN can give a metal moments that are too large, or that the real one lacks, and can choose the wrong order."], "caution": "Some of these results are doubtful; see the notes after them.", "structure": {"cell": {"a": 7.615, "c": 4.17}, "sites": [["Ce", "3f", 0.4161, 0, 0], ["Pd", "1a", 0, 0, 0], ["Pt", "2d", "1/3", "2/3", 0.5], ["Sn", "3g", 0.751, 0, 0.5]], "relaxed_in": "r²SCAN", "starting_structure": "a calculated one from the Open Quantum Materials Database"}, "values": {"sites": {"Ce": {"Vzz_1e21_V_per_m2": null}, "Pd": {"Vzz_1e21_V_per_m2": 1.16, "asymmetry": 0.0, "isotope": "105Pd", "quadrupole_coupling_size_MHz": 18.5, "highest_NQR_line_MHz": 5.54}, "Pt": {"Vzz_1e21_V_per_m2": 38.2, "asymmetry": 0.0, "Vzz_axis": "along c"}, "Sn": {"Vzz_1e21_V_per_m2": 9.99, "asymmetry": 0.42}}}, "ground_state": {"method": "r²SCAN", "program": "our DFT code", "energy_above_hull_meV_per_atom": null, "magnetic_order": "ferromagnetic", "kind_of_order_is_decided_in_this_method": false}, "notes_on_the_results": {"notes": ["In 10²¹ V/m², Vzz comes out as +3.98 (asymmetry 0.81) at Ce. That isn't given as a value, since the f shell may be partly filled, and this calculation can't be relied on for which of its orbitals are filled.", "By Löwdin's projections in our DFT code, Pt's d orbitals hold 9.00 electrons, and dxy + dx²−y² − (dxz + dyz)/2 − dz² is +0.02, with z along the axis of Vzz. These counts move charge from anions to cations, so they compare only between sites with like neighbours, and to about 0.03 electron. A positive imbalance makes Vzz more positive, but uneven p orbitals, which aren't counted, often outweigh it.", "The gradient at Pd and Pt is what is left of large parts that cancel. In our repeats of gradients over 0.3 × 10²¹ V/m² that passed our other checks, our DFT code's and VASP's sizes differed by over a quarter at 3 of 36 sites of Pd.", "At Pd and Sn, a coarser mesh of k-points may change the gradient by up to a quarter, or by 0.04 × 10²¹ V/m² where it is small.", "Where the asymmetry is near 1, Vzz's sign and axis say little.", "The remaining notes are on the crystal's structure and ground state.", "The magnetic order is undecided, since the lowest states are too close to rank with confidence.", "We don't give the energy above the hull, which is in doubt."]}, "run_times": {"this_property": ["Our DFT code, r²SCAN single point with electric field gradients, 3 runs (9 atoms, 2,420 k-points, spin-polarised): 93 s to 3.3 min each on 16 vCPUs (Intel Xeon), summing to 6.6 min.", "Our DFT code, r²SCAN search for the lowest filling of the orbitals with electric field gradients (9 atoms, 2,420 k-points, spin-polarised): 7.0 min on 16 vCPUs (Intel Xeon).", "Our DFT code, r²SCAN single point with electric field gradients on a coarser k-mesh as a check, 3 runs (9 atoms, 1,215 k-points, spin-polarised): 2.5 to 7.3 min each on 4 vCPUs (Intel Xeon), summing to 14 min.", "Our DFT code, r²SCAN search for the lowest filling of the orbitals with electric field gradients on a coarser k-mesh as a check (9 atoms, 1,215 k-points, spin-polarised): 11 min on 4 vCPUs (Intel Xeon).", "Our DFT code, r²SCAN single point (9 atoms, 588 k-points, spin-polarised): 3.2 min on 4 vCPUs (AMD EPYC).", "Together these used 5.5 vCPU-hours."]}}